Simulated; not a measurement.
{"step": "WHOCl3* + H* → WOCl3* + H2*", "face": "W(110)", "about": "Part of a network of reactions for the thermal atomic layer deposition of W on itself. The slab was cut from the crystal at rev-vdW-DF2's lattice (a = 3.172 Å), and is 6.7 Å thick, with its lowest 50% of atoms held. In rev-vdW-DF2's tests of this slab with Cl, CO and an adatom, a finer k-mesh than the energies' moved an energy of adsorption by up to 0.04 eV (2.1%), a wider cell (where the site was the same) by 0.010 eV (0.5%), and more held layers by 0.02 eV (0.8%), where the percentages are of those energies' mean size.", "method": "Plane-wave PAW DFT in our DFT code. rev-vdW-DF2 made the structures and vibrations, from starts that learned potentials proposed, and r²SCAN+rVV10, optB88-vdW and RPBE are single points on those structures. optB88-vdW is close kin to rev-vdW-DF2, so their agreement shows little, and RPBE has no dispersion, so it binds large fragments too weakly. A star marks what is adsorbed. Each fragment is alone in its cell on a clean face, where a film that grows is crowded and rough. Energies are electronic, with no zero-point energy unless they say so. The slab is W64, with its lowest 32 atoms held, in a cell of 1.14 nm² by 25 Å, with a dipole correction. Its k-mesh is 3×3 for structures and 3×3 for energies, which are extrapolated from a Gaussian smearing of 0.2 eV. Each energy had a search for lower electronic states. rev-vdW-DF2's also tested for a magnet, and the other methods have spin only where it found one. Wavenumbers are with the slab held still, so by the reduced mass the stretch of a bond to one of its atoms is too low, by up to about half where that atom is much the lighter. Reactants and products are each at their lowest found, and apart, from runs that aren't among those timed here. For a metal complex that any cycle doses, a whole silane, H2, O2, O3 and N2O, that is only among the forms in which it lands from the gas. Atoms count as bonded within 1.22 times the sum of their covalent radii plus 0.1 Å, and hollows of different stacking aren't told apart.", "search": "The learned potential PET-MAD began 36 scans and 80 guesses with the bonds half made, and refined the lowest. Another learned potential climbed from 32 copies of the lowest tops. A second search began from a low pose of WHOCl3* that DFT had relaxed. DFT tried 1 of the lowest paths, and a lower one may exist. Moves between sites and conformers are taken to be faster than the step. One calculator jumped between all these structures, which is the likely cause of any warning on its trajectory's energy.", "known_errors": ["Against 15 barriers of small molecules on Ru, Rh, Ir and NiAl, derived from measurements (three are those of functionals that match molecular beams, one of them RPBE), the mean absolute error was 0.41 eV (46% of the mean size) in rev-vdW-DF2, 0.50 (55%) in r²SCAN+rVV10, 0.35 (39%) in optB88-vdW and 0.16 (18%) in RPBE. On average rev-vdW-DF2 put the 7 from the gas 0.56 eV (77%) too low, the 5 splittings on the surface 0.29 eV (31%) too low and the 3 recombinations 0.28 eV (22%) too high. In rev-vdW-DF2, 29 differences between them of over 0.2 eV (0.87 on average) were 58% off, and 86% had the right sign. So rev-vdW-DF2 missed our pass mark (0.2 eV and 25%, with differences under 50% off and 85% right in sign). RPBE met it. Trends between faces are barely tested. No measured case had a halogen, a precursor or a large ligand, or was on Mo or a silicide.", "In all 26 whole reactions that were checked against tabulated enthalpies (of metal halides, carbonyls and RuO₄), all four methods put the way from the gaseous precursor to the film too far uphill, by a mean 1.6 to 1.9 eV a molecule (47% to 57% of the mean size). Their spread doesn't show this error, and how it's shared among the steps is unknown.", "A random 162 steps were searched again on PET-MAD alone, about three times as hard and from another seed. In rev-vdW-DF2 its top was over 0.1 eV lower (about 14% of a typical barrier) in 24, and that much higher in 11. Only 10 of the lower ones were converged saddles that lead to the products, and those were at most 0.5 eV lower.", "As a test of the program alone, VASP made r²SCAN+rVV10 single points on the same structures for 1099 steps of smaller fragments without spin. Its barriers differed from our DFT code's by a mean 0.004 eV (0.6% of their mean size), and by at most 0.03."], "outcome": "On the lowest proposed path DFT couldn't converge this step's saddle, so the barrier is only an estimate, which may be too high or too low. The top is no stationary point: DFT relaxed it with its reacting coordinates held where PET-MAD's path was highest, and with springs on any other bond within the adsorbate that was about to part. ", "reaction_energy_eV": {"rev-vdW-DF2": 0.3, "r²SCAN+rVV10": 0.46, "optB88-vdW": 0.26, "RPBE": 0.11, "range": "0.35 eV, 124% of their mean size (0.20 eV without RPBE)", "signs": "agree"}, "in_rev-vdW-DF2": {"apart": {"WHOCl3*": "W to 4 W; Cl to 1 W (×2); H to 1 W; O to 3 W", "H*": "H to 3 W", "WOCl3*": "W to 4 W; Cl to 1 W (×2); O to 1 W", "H2*": "H to 1 W (×2)"}, "at_the_top": {"bonds_to_the_slab_Å": {"W1–W(s)": [2.62, 2.67, 2.76, 3.36], "Cl2–W(s)": [2.63, 2.64], "Cl3–W(s)": [2.59, 2.83], "H5–W(s)": [1.91], "O6–W(s)": [2.05, 2.21], "H7–W(s)": [1.89]}, "own_bonds_Å": {"W1–Cl2": 2.58, "W1–Cl3": 2.52, "W1–Cl4": 2.3, "W1–O6": 1.97, "H5–H7": 0.92}, "bader_charge_e": -1.76, "bader_charges_e": {"W1": 1.13, "Cl2": -0.55, "Cl3": -0.56, "Cl4": -0.54, "H5": -0.06, "O6": -1.1, "H7": -0.08}, "work_function_eV": {"clean": 5.02, "with_it": 5.06}, "d_band_centre_of_the_bonded_atoms_when_clean_eV": 0.0, "largest_move_of_a_slab_atom_Å": 0.13, "wavenumbers_cm-1": "32 56 72 97 114 126 137 155 174 205 220 236 284 321 356 433 507 534 855 1642 2177", "structure_Å": "W1 0.00 0.00 2.06; Cl2 -2.05 -1.55 2.29; Cl3 2.31 0.97 2.35; Cl4 -0.78 1.29 3.80; H5 -3.74 1.19 1.90; O6 0.82 -1.75 1.68; H7 -4.26 0.43 1.91; W(s) -1.49 0.94 0.05; W(s) -0.67 -1.77 0.05; W(s) 1.24 1.03 0.00; W(s) 2.11 -1.73 0.09; W(s) -3.38 -1.67 0.03; W(s) 3.95 0.89 0.05; W(s) -4.27 0.93 0.09"}}, "run_times": ["a search for a fragment's poses with the learned potential PET-MAD (70 atoms): 540 s on 16 vCPUs (AMD EPYC).", "a search for a step's saddles with the learned potential PET-MAD, 2 runs (71 atoms): 2,084 to 2,841 s each on 16 vCPUs (AMD EPYC, Intel Xeon).", "rev-vdW-DF2 search for a saddle and its ends in our DFT code, with the learned potential PET-MAD choosing the steps, 2 runs (71 atoms): 1,930 to 2,282 s each on 16 vCPUs (AMD EPYC, Intel Xeon).", "rev-vdW-DF2 relaxation of a slab in our DFT code (64 atoms): 78 s on 16 vCPUs (Intel Xeon).", "rev-vdW-DF2 single point on a slab in our DFT code, with a search for lower electronic states, 3 runs (64 to 71 atoms): 122 to 322 s each on 16 vCPUs (AMD EPYC, Intel Xeon).", "r²SCAN+rVV10 single point on a slab in our DFT code, with a search for lower electronic states, 2 runs (64 to 71 atoms): 151 to 182 s each on 16 vCPUs (AMD EPYC).", "optB88-vdW single point on a slab in our DFT code, with a search for lower electronic states, 2 runs (64 to 71 atoms): 45 to 51 s each on 16 vCPUs (AMD EPYC).", "RPBE single point on a slab in our DFT code, with a search for lower electronic states, 2 runs (64 to 71 atoms): 29 to 61 s each on 16 vCPUs (AMD EPYC, Intel Xeon).", "searches for saddles and their ends with a learned potential, and not DFT (71 atoms): 18 s on one shared H100.", "rev-vdW-DF2 force constants of an adsorbate by finite differences in our DFT code, 2 runs (71 atoms): 486 to 1,815 s each on 16 vCPUs (AMD EPYC, Intel Xeon)."]}